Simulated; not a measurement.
{"formula": "CaY2S4", "space_group": "Cmcm", "property": "band gap under pressure", "method": {"name": "r²SCAN, from cells of slightly less and more volume with the shape and atoms relaxed, at 0 K", "program": "dft", "known_error": "In our tests of r²SCAN on nine mostly stiff crystals without moments, the gap's dE/d ln V was on average 1.0 eV from the measured one and its dE/dP 7 meV per GPa, though a soft crystal's error per GPa can be many times that."}, "notes": ["The remaining notes are on the crystal's structure and ground state.", "The gap in r²SCAN is typically 20 to 30% too narrow, by our tests."], "caution": "The crystal's structure or ground state is in some doubt; see the notes after the results.", "structure": {"cell": {"a": 3.897, "b": 12.9, "c": 13.263}, "sites": [["Ca", "4c", 0, 0.1137, 0.25], ["Y", "8f", 0, 0.3662, 0.0715], ["S", "4a", 0, 0, 0], ["S", "4c", 0, 0.4611, 0.25], ["S", "8f", 0, 0.2727, 0.6177]], "relaxed_in": "r²SCAN", "starting_structure": "a calculated one from the Alexandria database"}, "values": {"gap_slope_with_pressure_meV_per_GPa": -44.3, "gap_slope_with_log_volume_eV": 3.04, "least_direct_gap_slope_with_log_volume_eV": 2.64, "hydrostatic_bulk_modulus_GPa": 68.6}, "ground_state": {"method": "r²SCAN", "program": "dft", "energy_above_hull_meV_per_atom": 15, "band_gap_eV": 1.7, "magnetic_order": "none"}, "notes_on_the_results": {"notes": ["With 2% less and more volume (steps of 0.02 in ln V), and the shape and atoms relaxed, the pressure changes by +1.43 and −1.31 GPa, which is a bulk modulus of 68.6 GPa. Each 1% of volume changes a by 0.30%, b by 0.31% and c by 0.39%.", "The r²SCAN gap changes by −62 meV when squeezed and by +60 meV when stretched, so dE/d ln V is 3.04 eV and dE/dP is −44.3 meV per GPa.", "The least direct gap changes by −54 meV when squeezed and by +52 meV when stretched, so its dE/d ln V is 2.64 eV and its dE/dP is −38.5 meV per GPa.", "The remaining notes are on the crystal's structure and ground state.", "The crystal lies 15 meV per atom above another structure of this formula, one from the Materials Project in space group Pnma."]}, "run_times": {"this_property": ["r²SCAN relaxation in a fixed cell, 6 runs (14 atoms, 180 k-points): from 11 s (1 step) to 42 s (3 steps) on 16 vCPUs (Intel Xeon), summing to 2.8 min.", "r²SCAN single point with band energies, 3 runs (14 atoms, bands at 32 k-points): from 24 s (40 k-points) to 32 s (24 k-points) on 4 vCPUs (Intel Xeon), summing to 88 s.", "Together these used 50 vCPU-minutes."]}}